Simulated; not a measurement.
{"formula": "Y3Ti4O12", "space_group": "Pnma", "property": "surface energy and band edges", "of": {"face": "(1 0 0)", "termination": "2 O, with Y at 0.58 Å and O at 0.88 Å beneath it as cut"}, "method": {"name": "r²SCAN+U (U = 1.4 eV on Ti) on a slab, with HSE06 for the band edges that are marked so", "program": "dft", "known_error": "Magnets with a gap are untested, and on ten faces of other crystals ionisation energies were on average 0.8 eV too low in r²SCAN and 0.4 eV off in HSE06, and up to 1.7 and 1.1 too low. No slab in those tests had a U."}, "notes": ["The slab was started in the crystal's magnetic order, and no other was tried at the face.", "The moments are sizes, for each element's outermost atoms, however deep those lie. Each is within a sphere whose radius is about 0.4 of its atom's shortest bond, so a change in that bond at the face changes the value by that alone.", "The cut breaks 15.2 Y–O (2.24 to 2.41 Å) and 10.1 Ti–O (2.35 Å) bonds per nm², for the two new faces together.", "With a U, the d or f electrons at a face may have several states, and no other was sought.", "The slab is bare and stoichiometric. A learned potential (PET-OMat) chose its cut and starting positions, from which r²SCAN+U relaxed it, with its middle held. A reconstruction may have been missed.", "The remaining notes are on the crystal's structure and ground state.", "r²SCAN+U can choose the wrong magnetic order, or give one to a crystal that really has none.", "A U can give moments to a compound with one d electron that really has none, as it does the metal SrVO₃, and VO₂, whose ions really pair."], "caution": "The crystal's structure or ground state is in some doubt; see the notes after the results.", "values": {"surface_energy_J_per_m2": 1.22, "ionisation_energy_eV": 3.79, "electron_affinity_eV": 2.86, "ionisation_energy_hse06_eV": 4.07, "electron_affinity_hse06_eV": 2.5, "gap_at_face_eV": 0.93, "tensile_surface_stress_averaged_over_directions_N_per_m": -0.7, "outer_atoms_move_out_from_slab_middle_A": {"O": -0.19}, "moment_within_spheres_of_topmost_atoms_μB": {"Ti": 0.0}, "their_moment_within_spheres_in_the_crystal_μB": {"Ti": 0.01}}, "structure": {"cell": {"a": 22.132, "b": 7.454, "c": 5.289}, "sites": [["Y", "4c", 0.0265, 0.25, 0.0476], ["Y", "4c", 0.1713, 0.25, 0.5851], ["Y", "4c", 0.292, 0.25, 0.0592], ["Ti", "8d", 0.0605, 0.5132, 0.5516], ["Ti", "8d", 0.1759, 0.5021, 0.0653], ["O", "4c", 0.0716, 0.25, 0.4525], ["O", "4c", 0.1945, 0.25, 0.1767], ["O", "4c", 0.3178, 0.25, 0.4791], ["O", "4c", 0.4425, 0.25, 0.1839], ["O", "8d", 0.0129, 0.5449, 0.2461], ["O", "8d", 0.1115, 0.07, 0.877], ["O", "8d", 0.1448, 0.5406, 0.3983], ["O", "8d", 0.2344, 0.0511, 0.7913]], "relaxed_in": "r²SCAN+U (U = 1.4 eV on Ti)", "starting_structure": "a guess, made by putting other elements into another crystal's structure, and relaxing or resizing it with learned potentials", "slab": {"atoms": 152, "thickness_A": 44.3, "surface_cell": {"a": 5.29, "b": 7.45, "gamma": 90.0}}}, "ground_state": {"method": "r²SCAN+U", "program": "dft", "energy_above_hull_meV_per_atom": 0, "magnetic_order": "antiferromagnetic", "kind_of_order_is_decided_in_this_method": false}, "notes_on_the_results": {"notes": ["The remaining notes are on the crystal's structure and ground state.", "The magnetic order is undecided, since the lowest states are too close to rank with confidence.", "The gap depends on the order: in r²SCAN+U and on the same k-points, another state, with a net moment of 0.5 μB per formula unit, has a gap that is 0.07 eV narrower."]}, "run_times": {"this_property": ["The learned potential PET-OMat, first guess at the structure, which DFT may not use (76 atoms): 19 s on 4 vCPUs (AMD EPYC).", "The learned potential PET-OMat, screening and relaxations of candidate slabs, 6 runs: from 13 s (at most 96 atoms) to 14 min (at most 200 atoms, 6 faces) on 16 vCPUs (AMD EPYC), summing to 25 min.", "r²SCAN+U relaxation in a fixed cell, 6 runs (spin-polarised, cell with vacuum): from 5.7 min (76 atoms, 15 k-points, 8 steps) to 42 min (152 atoms, 5 k-points, 13 steps) on 16 vCPUs, summing to 2.2 h.", "r²SCAN+U relaxation in a fixed cell, 3 runs (spin-polarised, cell with vacuum): from 19 min (228 atoms, 5 k-points, 8 steps) to 3.9 h (228 atoms, 14 k-points, 20 steps) on 32 vCPUs (Intel Xeon), summing to 4.9 h.", "r²SCAN+U single point, 9 runs (spin-polarised): from 75 s (76 atoms, 48 k-points) to 18 min (152 atoms, 12 k-points, cell with vacuum) on 16 vCPUs, summing to 53 min.", "r²SCAN+U single point, 6 runs (spin-polarised, cell with vacuum): from 18 min (228 atoms, 12 k-points) to 58 min (228 atoms, 33 k-points) on 32 vCPUs (Intel Xeon), summing to 3.5 h.", "r²SCAN+U single point with band energies, 3 runs (spin-polarised): from 21 s (76 atoms, 12 k-points, bands at 1 k-point) to 11 min (152 atoms, 24 k-points, bands at 22 k-points, cell with vacuum) on 16 vCPUs (AMD EPYC), summing to 12 min.", "r²SCAN+U single point with band energies, 2 runs (228 atoms, 12 k-points, spin-polarised, cell with vacuum): 20 min (bands at 14 k-points) and 44 min (bands at 13 k-points) on 32 vCPUs (Intel Xeon).", "HSE06 single point with band energies (76 atoms, 8 k-points, bands at 3 k-points, spin-polarised): 3.4 min on 32 vCPUs (Intel Xeon).", "HSE06 single point (76 atoms, 12 k-points, spin-polarised, cell with vacuum): 21 min on 16 vCPUs (Intel Xeon).", "Together these used 370 vCPU-hours.", "These runs were for 4 cuts of its faces together."]}}